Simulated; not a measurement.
{"formula": "NaZnF4", "space_group": "P2_1/c", "property": "band gap", "method": {"name": "HSE06, without phonons or spin–orbit coupling", "program": "dft", "known_error": "We have no test on such magnets, and in our tests on 44 magnetic insulators of 3d metals HSE06 missed the measured gap by 0.7 eV on average."}, "notes": ["The least direct gap is taken within one spin.", "HSE06's band edges were sought on its k-mesh, at points where the ground state's bands lie at or near their edges, and where its own levels pointed to a narrower gap. So a place that symmetry doesn't fix is usually taken from those bands, and is only rough.", "Coordinates of k are in the reciprocal axes of the conventional cell.", "The remaining notes are on the crystal's structure and ground state.", "r²SCAN can choose the wrong magnetic order, or give one to a crystal that really has none."], "structure": {"cell": {"a": 5.657, "b": 4.902, "c": 5.698, "beta": 107.35}, "sites": [["Na", "2a", 0, 0, 0], ["Zn", "2d", 0.5, 0, 0.5], ["F", "4e", 0.1852, 0.1408, 0.3901], ["F", "4e", 0.3832, 0.7255, 0.6681]], "relaxed_in": "r²SCAN", "starting_structure": "a calculated one from the Alexandria database"}, "values": {"band_gap_eV": 1.94, "gap_type": "indirect", "valence_top_at": "near k = (0.29, 0, 0.18)", "conduction_bottom_at": "near k = (0.4, 0, −0.27)", "least_direct_gap_eV": 1.98, "least_direct_gap_at": "near k = (0.4, 0, −0.27)", "sizes_of_the_largest_moments_within_atomic_spheres_μB": {"Zn": 0.32, "F": 0.19}}, "ground_state": {"method": "r²SCAN", "program": "dft", "energy_above_hull_meV_per_atom": 19, "band_gap_eV": 0.76, "magnetic_order": "ferromagnetic"}, "notes_on_the_results": {"notes": ["Both edges belong to the minority spin."]}, "run_times": {"this_property": ["HSE06 single point with band energies (12 atoms, 54 k-points, bands at 9 k-points, spin-polarised): 69 s on 16 vCPUs (Intel Xeon)."]}}